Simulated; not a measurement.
{"material": "amorphous SiO₂/largely crystalline HfO₂ with an oxide layer of 75% Ge and 25% Th", "family": "dipole layers between amorphous silica and largely crystalline hafnia", "design": {"dopant": "Ge", "codopant": "Th", "share": 25}, "added_cations_1e14_per_cm2": {"Ge": 5.44, "Th": 1.81}, "method": "Learned potentials made this structure. NEP89 quenched the two films, and PET-MAD relaxed them, and then, with every mass set to 25 u, melted the middle of the stack at 5000 K, held it at 3200 K for 4.5 ps, cooled it to 1400 K in 9 ps and then to 100 K, and relaxed it. r²SCAN at 500 eV (PAW, Γ point, dipole correction) then relaxed it for up to 12 steps, towards 0.12 eV/Å. Atoms tagged 0 stayed where the potentials put them, and those tagged 2 moved as one body. The undoped stacks' and crystalline oxides' values were calculated beforehand in the DFT code, with the same PAW files. A threshold shift is the vacuum step of a blank, which is the same stack with a layer of HfO₂, less this stack's.", "check_against_measurements": "This method missed its check: for six elements, differences between mean shifts were 0.32 V off, where 0.25 was allowed and predicting no change gives 0.44. That supports a large change's direction, and not its size. The other quantities are unchecked. No measured shift was compared for Ge. No measured shift was compared for Th.", "limits": "There is no silicon channel, gate metal or fixed charge, and the layer was put at the interface by hand. The potentials have no explicit long-range electrostatics. PET-MAD's energies favour large dipoles more than r²SCAN's do, so it probably exaggerates differences between layers. The slab's free faces can set its gap. The melt's height is fixed by an assumed volume for each oxide, which the added thickness mostly repeats.", "note": "This is one small glass. Its step scatters from glass to glass by 0.6 to 1.2 V, depending on the layer, so only the mean of many is a prediction. A state's shares are as the DFT code divides it among the atoms, and another division would give other shares.", "zero_of_the_shifts": "The blank only adds HfO₂ to HfO₂, which should shift nothing, yet its vacuum step lies 0.26 ± 0.05 V from that of the stack with no layer, for an unknown cause. So the zero of these shifts is unsure by about that much, and those from the blank were mostly more negative than the measured ones. This layer's mean shift is negative from the blank and positive from the stack with no layer, so the calculation doesn't show which way it moves a threshold.", "threshold_shift_of_all_cells_V": {"mean": -0.106, "standard_error": 0.07, "cells": 124, "mean_from_the_stack_with_no_layer": 0.166}, "r2SCAN": {"vacuum_step_hafnia_less_silica_eV": -0.974, "slab_gap_eV": 4.046, "highest_filled_state_shares": {"O": 0.9, "Si": 0.0, "Hf": 0.02, "Ge": 0.01, "Th": 0.07}, "lowest_empty_state_shares": {"O": 0.54, "Si": 0.01, "Hf": 0.22, "Ge": 0.17, "Th": 0.06}, "threshold_shift_V": 0.006, "largest_force_left_eV_per_angstrom": 0.104, "dopants": {"Ge": {"effective_coordination_number": 4.1, "oxygen_bond_angstrom": 1.767, "share_of_its_oxygens_on_Si": 0.26, "share_of_its_oxygens_on_Hf": 0.61}, "Th": {"effective_coordination_number": 4.59, "oxygen_bond_angstrom": 2.27, "share_of_its_oxygens_on_Si": 0.0, "share_of_its_oxygens_on_Hf": 0.8}}, "Si_O_Si_bridges": 45, "oxygens_on_one_Si": 6, "O_O_bonds": 0}, "structure_from_the_learned_potentials": {"cell_angstrom": [10.5, 10.5, 29.0], "elements": "O O O Si O O Si O O Si Si Si O O Si Si O Si O Si O Si Si Si O O Si O Si O O O Si Si O O Si O O Si O O Si O O O O O O O O O O Si O Si Si O O Si O O O O O O O O Si O O O O Hf Hf O O O O O O O O Hf Hf O O Hf O O O Hf O O O O Hf Hf O O O O Hf O Hf O O O Hf O Hf Hf O O O O O Hf Hf Hf O O O Hf Hf O O Hf O Hf O O O Hf O Hf O O O O Hf O Hf O O O O O O Ge O Ge O O Ge O O O O Th O Th Ge O O Ge Ge O", "tags": "011011110011110001000010000011011101011110111101000011001110011110001010212112212221211212111111112222111222212212111221122122111222221121122211111111111111111111111111", "positions_angstrom": [[9.99, 1.163, 5.206], [6.643, 1.339, 10.728], [5.096, 9.356, 16.93], [6.334, 0.602, 6.996], [10.137, 8.26, 9.154], [4.225, 5.373, 12.538], [9.375, 3.621, 11.019], [1.771, 8.656, 14.314], [8.33, 4.993, 7.699], [7.31, 4.896, 8.963], [10.465, 1.799, 9.135], [4.526, 8.486, 9.776], [8.572, 9.988, 10.548], [0.098, 3.132, 10.052], [10.016, 8.405, 7.587], [2.273, 7.023, 6.816], [2.165, 5.665, 5.918], [7.014, 7.441, 10.851], [5.89, 4.426, 8.282], [10.462, 2.546, 5.995], [2.137, 4.033, 7.988], [7.879, 7.685, 5.773], [3.689, 4.147, 11.607], [8.198, 4.75, 6.082], [9.816, 9.944, 7.086], [5.176, 10.099, 6.444], [4.969, 8.501, 6.666], [7.59, 0.715, 5.978], [5.898, 1.892, 12.07], [6.975, 6.338, 9.656], [8.616, 7.689, 7.21], [4.684, 2.896, 11.687], [1.076, 5.184, 11.813], [9.6, 8.752, 10.587], [2.608, 6.528, 8.341], [8.037, 4.044, 10.167], [9.007, 10.452, 5.761], [2.136, 3.946, 12.095], [3.645, 4.549, 10.032], [7.685, 0.567, 9.749], [0.554, 9.094, 11.244], [3.49, 7.952, 6.222], [4.63, 6.882, 12.178], [8.59, 7.654, 11.236], [8.872, 1.533, 9.267], [3.761, 10.018, 14.67], [8.546, 9.016, 5.009], [9.992, 4.857, 11.876], [6.987, 0.029, 8.361], [0.841, 7.789, 6.865], [8.214, 6.169, 5.239], [1.482, 3.083, 5.635], [4.089, 7.197, 10.669], [2.954, 9.312, 13.42], [6.249, 7.796, 5.928], [5.566, 3.624, 6.883], [2.417, 5.152, 9.166], [6.055, 8.752, 10.43], [1.058, 0.678, 9.757], [2.477, 4.132, 6.403], [10.492, 2.224, 7.578], [9.173, 2.484, 12.157], [2.515, 10.269, 12.188], [3.166, 9.468, 9.867], [3.944, 8.029, 13.111], [5.664, 2.043, 7.196], [4.088, 3.887, 6.255], [4.992, 8.235, 8.255], [1.82, 10.021, 10.703], [6.736, 4.058, 5.835], [1.314, 5.616, 10.262], [9.41, 3.754, 5.652], [3.552, 0.392, 21.977], [8.832, 0.468, 19.82], [2.14, 5.649, 22.462], [7.317, 3.879, 18.932], [7.963, 9.116, 16.743], [8.761, 2.15, 23.942], [8.763, 9.146, 23.943], [2.453, 5.712, 20.399], [1.025, 0.399, 22.177], [6.276, 3.9, 22.177], [0.703, 9.15, 23.988], [6.516, 5.685, 18.702], [10.056, 0.398, 23.569], [10.167, 9.376, 20.214], [0.192, 7.833, 18.379], [2.141, 9.149, 22.462], [1.666, 6.43, 15.817], [8.762, 5.65, 23.944], [4.834, 2.155, 20.194], [9.076, 3.905, 19.905], [7.582, 2.013, 20.372], [9.716, 7.459, 14.395], [7.16, 5.174, 16.779], [5.222, 7.194, 18.194], [3.778, 7.247, 19.797], [6.217, 2.214, 18.737], [8.804, 7.393, 21.984], [3.511, 9.147, 23.935], [8.804, 0.394, 21.986], [0.702, 2.15, 23.99], [8.238, 0.611, 16.385], [2.376, 8.912, 20.308], [0.905, 5.879, 17.789], [6.277, 0.401, 22.176], [3.551, 3.896, 21.979], [1.023, 3.899, 22.174], [4.804, 7.399, 23.564], [7.729, 5.808, 20.391], [7.392, 9.15, 22.47], [2.139, 2.15, 22.461], [7.764, 7.293, 18.365], [5.95, 2.149, 23.99], [4.901, 5.432, 19.931], [8.768, 4.002, 14.795], [1.803, 4.154, 18.45], [4.804, 0.398, 23.562], [10.056, 3.898, 23.568], [0.859, 2.111, 18.38], [2.298, 2.148, 20.108], [1.026, 7.398, 22.176], [6.277, 7.4, 22.178], [3.413, 3.964, 19.797], [4.804, 3.899, 23.563], [5.951, 5.649, 23.991], [4.5, 2.195, 15.281], [6.417, 8.982, 18.355], [4.487, 1.074, 17.957], [7.391, 2.15, 22.468], [3.509, 2.147, 23.932], [3.511, 5.65, 23.933], [0.704, 5.648, 23.988], [10.056, 7.398, 23.568], [1.857, 0.118, 18.552], [9.101, 7.44, 19.895], [3.553, 7.395, 21.977], [4.559, 3.6, 17.918], [9.785, 0.696, 17.948], [8.801, 3.897, 21.986], [7.392, 5.65, 22.47], [5.951, 9.151, 23.99], [3.671, 0.46, 19.791], [5.792, 7.089, 15.272], [6.629, 0.288, 15.222], [4.84, 9.272, 19.732], [6.815, 2.612, 13.207], [9.675, 5.649, 16.681], [7.518, 2.485, 16.828], [5.115, 0.692, 14.595], [10.131, 2.168, 20.098], [8.565, 4.027, 16.599], [5.204, 0.646, 12.838], [1.387, 6.35, 12.875], [1.05, 9.178, 19.147], [7.173, 0.438, 18.422], [6.262, 6.935, 12.208], [9.767, 3.444, 17.87], [9.147, 1.282, 14.744], [7.98, 7.12, 15.69], [2.66, 7.125, 18.122], [3.975, 7.804, 16.117], [3.798, 2.317, 16.872], [7.678, 9.114, 20.234], [2.097, 2.162, 16.776], [8.493, 2.572, 13.782], [0.89, 7.106, 14.378], [10.126, 5.633, 19.548]]}, "structure_after_r2SCAN": {"cell_angstrom": [10.5, 10.5, 29.0], "elements": "O O O Si O O Si O O Si Si Si O O Si Si O Si O Si O Si Si Si O O Si O Si O O O Si Si O O Si O O Si O O Si O O O O O O O O O O Si O Si Si O O Si O O O O O O O O Si O O O O Hf Hf O O O O O O O O Hf Hf O O Hf O O O Hf O O O O Hf Hf O O O O Hf O Hf O O O Hf O Hf Hf O O O O O Hf Hf Hf O O O Hf Hf O O Hf O Hf O O O Hf O Hf O O O O Hf O Hf O O O O O O Ge O Ge O O Ge O O O O Th O Th Ge O O Ge Ge O", "tags": "011011110011110001000010000011011101011110111101000011001110011110001010212112212221211212111111112222111222212212111221122122111222221121122211111111111111111111111111", "positions_angstrom": [[9.99, 1.163, 5.206], [6.567, 1.302, 10.657], [4.808, 9.186, 16.711], [6.334, 0.602, 6.996], [10.096, 8.242, 9.15], [4.166, 5.322, 12.523], [9.316, 3.528, 10.986], [1.548, 8.555, 14.203], [8.33, 4.993, 7.699], [7.31, 4.896, 8.963], [10.447, 1.761, 9.118], [4.494, 8.449, 9.77], [8.523, 9.956, 10.55], [0.079, 3.072, 10.053], [10.016, 8.405, 7.587], [2.273, 7.023, 6.816], [2.165, 5.665, 5.918], [6.956, 7.42, 10.862], [5.89, 4.426, 8.282], [10.462, 2.546, 5.995], [2.137, 4.033, 7.988], [7.879, 7.685, 5.773], [3.623, 4.107, 11.578], [8.198, 4.75, 6.082], [9.816, 9.944, 7.086], [5.176, 10.099, 6.444], [4.969, 8.501, 6.666], [7.59, 0.715, 5.978], [5.764, 1.798, 11.98], [6.951, 6.321, 9.667], [8.616, 7.689, 7.21], [4.588, 2.839, 11.607], [0.99, 5.103, 11.748], [9.545, 8.716, 10.586], [2.608, 6.528, 8.341], [8.001, 3.995, 10.132], [9.007, 10.452, 5.761], [2.07, 3.894, 12.039], [3.605, 4.564, 10.022], [7.663, 0.548, 9.744], [0.502, 9.047, 11.224], [3.49, 7.952, 6.222], [4.552, 6.838, 12.167], [8.536, 7.623, 11.235], [8.857, 1.499, 9.252], [3.496, 9.978, 14.575], [8.546, 9.016, 5.009], [9.921, 4.744, 11.87], [6.987, 0.029, 8.361], [0.841, 7.789, 6.865], [8.214, 6.169, 5.239], [1.482, 3.083, 5.635], [4.072, 7.139, 10.633], [2.74, 9.237, 13.343], [6.249, 7.796, 5.928], [5.566, 3.624, 6.883], [2.382, 5.152, 9.155], [6.005, 8.731, 10.447], [1.026, 0.621, 9.701], [2.477, 4.132, 6.403], [10.492, 2.224, 7.578], [9.06, 2.341, 12.051], [2.4, 10.254, 12.136], [3.121, 9.408, 9.846], [3.77, 7.972, 13.041], [5.664, 2.043, 7.196], [4.088, 3.887, 6.255], [4.992, 8.235, 8.255], [1.76, 9.966, 10.652], [6.736, 4.058, 5.835], [1.218, 5.56, 10.202], [9.41, 3.754, 5.652], [3.18, 0.228, 21.744], [8.49, 0.305, 19.611], [1.767, 5.484, 22.228], [6.96, 3.709, 18.716], [7.675, 8.948, 16.524], [8.388, 1.986, 23.708], [8.39, 8.982, 23.709], [2.086, 5.551, 20.159], [0.652, 0.235, 21.943], [5.903, 3.736, 21.944], [0.33, 8.986, 23.755], [6.16, 5.51, 18.458], [9.684, 0.234, 23.335], [9.822, 9.213, 19.991], [-0.174, 7.671, 18.153], [1.768, 8.984, 22.229], [1.376, 6.274, 15.648], [8.389, 5.486, 23.71], [4.501, 1.977, 19.95], [8.719, 3.724, 19.685], [7.237, 1.852, 20.137], [9.478, 7.353, 14.208], [6.859, 4.987, 16.553], [4.872, 7.039, 18.012], [3.428, 7.086, 19.593], [5.88, 2.045, 18.486], [8.431, 7.229, 21.751], [3.138, 8.982, 23.702], [8.432, 0.23, 21.752], [0.33, 1.985, 23.756], [7.959, 0.426, 16.203], [2.008, 8.744, 20.087], [0.568, 5.721, 17.604], [5.904, 0.237, 21.943], [3.178, 3.732, 21.745], [0.65, 3.734, 21.94], [4.431, 7.234, 23.33], [7.351, 5.656, 20.153], [7.02, 8.986, 22.236], [1.766, 1.986, 22.228], [7.419, 7.108, 18.11], [5.578, 1.985, 23.757], [4.541, 5.259, 19.698], [8.625, 3.804, 14.645], [1.47, 3.983, 18.223], [4.431, 0.234, 23.329], [9.684, 3.734, 23.334], [0.532, 1.941, 18.167], [1.955, 1.981, 19.872], [0.653, 7.234, 21.942], [5.905, 7.236, 21.945], [3.071, 3.801, 19.568], [4.431, 3.734, 23.329], [5.578, 5.484, 23.757], [4.212, 2.126, 15.06], [6.092, 8.815, 18.127], [4.127, 0.922, 17.698], [7.018, 1.986, 22.235], [3.136, 1.983, 23.699], [3.138, 5.486, 23.7], [0.331, 5.483, 23.755], [9.684, 7.234, 23.334], [1.516, -0.053, 18.321], [8.735, 7.273, 19.662], [3.18, 7.23, 21.744], [4.212, 3.461, 17.681], [9.464, 0.527, 17.759], [8.429, 3.733, 21.752], [7.019, 5.485, 22.237], [5.578, 8.987, 23.756], [3.33, 0.296, 19.551], [5.49, 6.884, 15.111], [6.344, 0.17, 15.063], [4.486, 9.123, 19.505], [6.672, 2.486, 13.128], [9.364, 5.507, 16.492], [7.234, 2.318, 16.611], [4.853, 0.611, 14.43], [9.792, 2.002, 19.891], [8.266, 3.858, 16.402], [5.031, 0.538, 12.678], [1.29, 6.303, 12.77], [0.7, 9.01, 18.913], [6.839, 0.27, 18.201], [6.189, 6.915, 12.217], [9.441, 3.281, 17.68], [8.944, 1.041, 14.579], [7.689, 6.95, 15.492], [2.308, 7.011, 17.926], [3.675, 7.605, 15.952], [3.448, 2.186, 16.63], [7.326, 8.939, 20.007], [1.75, 2.002, 16.54], [8.349, 2.377, 13.657], [0.643, 7.011, 14.232], [9.764, 5.467, 19.348]]}, "run_times": ["melt and quench of 2 cells with the learned potential PET-MAD, 64 runs (168 atoms): 2,076 to 5,942 s each on 4 vCPUs (AMD EPYC, Intel Xeon).", "r²SCAN relaxation, 127 runs (168 atoms): 163 to 1,431 s each on 16 vCPUs (AMD EPYC, Intel Xeon).", "HSE06 single point, 4 runs (168 atoms): 518 to 877 s each on 16 vCPUs (AMD EPYC, Intel Xeon)."]}